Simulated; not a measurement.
{"formula": "Ti2PtZn2", "space_group": "I4/mmm", "property": "relaxed structure and formation energy", "method": {"name": "r²SCAN", "program": "dft", "known_error": "On alloys and other crystals with few anions or none in our tests, it missed measured formation enthalpies by 0.05 eV per atom and volumes by 1.5% on average. Its competing phases and elements may have used any of our builds. Put on one zero, their energies agreed within 0.13 meV per atom in nine of ten, but about one magnetic run in fifty ended in another state."}, "notes": ["A learned potential took the relaxation's first steps, and DFT finished it. No distortion of lower symmetry was looked for, except any that an order of spins or orbitals brings, so the crystal may be unstable against one.", "The values with spin–orbit coupling rest on a further run, with no atom moved and the spins started along c. All the others leave it out.", "The hull is built from a list of measured and predicted phases of these elements, in the same method. Most of those were relaxed by a learned potential and then loosely by DFT, which in a few left the potential's cell as it was.", "In our tests the cohesive energies of 22 transition metals missed by 0.4 eV per atom on average, and a compound carries its elements' errors in proportion.", "The states at the Fermi level are averaged over about 0.1 eV.", "The formation energy is relative to ω-Ti (lower in r²SCAN than its usual form), fcc Pt and hcp Zn.", "Our list of phases has no other structure of this formula, so none was compared.", "r²SCAN can give a metal moments that are too large, or that the real one lacks, and can choose the wrong order."], "structure": {"cell": {"a": 2.823, "c": 18.954}, "sites": [["Ti", "4e", 0, 0, 0.3988], ["Pt", "2a", 0, 0, 0], ["Zn", "4e", 0, 0, 0.2042]], "relaxed_in": "r²SCAN", "before_relaxation": {"source": "a calculated one from the Alexandria database", "space_group": "I4/mmm", "cell": {"a": 2.856, "c": 18.841}, "sites": [["Ti", "4e", 0, 0, 0.3986], ["Pt", "2a", 0, 0, 0], ["Zn", "4e", 0, 0, 0.2038]]}}, "values": {"formation_energy_eV_per_atom": -0.52, "energy_above_hull_meV_per_atom": 73, "cohesive_energy_eV_per_atom": 4.12, "band_gap_eV": 0.0, "states_at_fermi_level_per_eV_per_atom": 0.42, "unenhanced_sommerfeld_coefficient_mJ_per_K2_per_mol_of_atoms": 0.98, "density_g_per_cm3": 9.27, "volume_Å3_per_atom": 15.11, "magnetic_order": "antiferromagnetic", "kind_of_order_is_decided_in_this_method": true, "net_moment_μB_per_formula_unit": 0.0, "formation_energy_with_spin_orbit_eV_per_atom": -0.517, "band_gap_with_spin_orbit_eV": 0.0, "states_at_fermi_level_with_spin_orbit_per_eV_per_atom": 0.42, "dimensions_of_bonding": 3, "is_polar": false, "nearest_neighbours_Å": {"Zn–Zn": 2.65, "Ti–Pt": 2.77}, "neighbours": {"Ti": "4 Pt at 2.77 Å, 4 Zn at 2.79 Å and 4 Ti at 2.82 Å [cuboctahedron]", "Pt": "8 Ti at 2.77 Å and 4 Pt at 2.82 Å [cuboctahedron]", "Zn": "8 Zn (4 at 2.65 and 4 at 2.82 Å) and 4 Ti at 2.79 Å [cuboctahedron]"}, "shortest_distances_of_other_pairs_Å": {"Pt–Zn": 3.87}, "lowest_mixture_of_other_formulas": [{"formula": "TiPtZn", "space_group": "Cmcm", "share_of_atoms": 0.48, "formation_energy_eV_per_atom": -0.786, "structure_is_by_analogy": true}, {"formula": "TiZn2", "space_group": "P6_3/mmc", "share_of_atoms": 0.36, "formation_energy_eV_per_atom": -0.29, "structure_is_from": "the Materials Project"}, {"formula": "Ti3Pt", "space_group": "Pm-3n", "share_of_atoms": 0.16, "formation_energy_eV_per_atom": -0.694, "structure_is_from": "the Materials Project"}], "energy_above_that_mixture_meV_per_atom": 73}, "run_times": {"relaxation_and_ground_state": ["The learned potential PET-MAD, first guess at the structure, which DFT may not use (5 atoms): 11 s on 4 vCPUs (AMD EPYC).", "r²SCAN single point, 10 runs: from 5 s (5 atoms, 675 k-points, light settings) to 45 s (10 atoms, 392 k-points, spin-polarised, light settings) on 4 vCPUs, summing to 2.7 min.", "r²SCAN single point, 2 runs (10 atoms, 400 k-points, spin-polarised, light settings): 9 to 14 s each on 16 vCPUs (AMD EPYC).", "r²SCAN relaxation (5 atoms, 484 k-points, spin-polarised, 5 steps): 31 s on 4 vCPUs (Intel Xeon).", "r²SCAN relaxation, 2 runs (5 atoms, 1,152 k-points, spin-polarised, 5 steps): 8 to 15 s each on 16 vCPUs (AMD EPYC).", "r²SCAN single point, 2 runs (10 atoms, 400 k-points, spin-polarised, light settings): 27 to 42 s each on 16 vCPUs (AMD EPYC).", "r²SCAN single point with band energies (5 atoms, 1,152 k-points, bands at 292 k-points, spin-polarised): 15 s on 16 vCPUs (AMD EPYC).", "r²SCAN single point with density of states (5 atoms, 288 k-points, 2,304-point k-mesh for the density of states, spin-polarised): 26 s on 4 vCPUs (Intel Xeon).", "r²SCAN+SOC single point with density of states (5 atoms, 288 k-points, 2,304-point k-mesh for the density of states): 17 s on 16 vCPUs (AMD EPYC).", "Together these used 54 vCPU-minutes."]}}